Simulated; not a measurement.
{"formula": "K2GeF4", "space_group": "Cmcm", "property": "refractive index and optical absorption", "method": {"name": "r²SCAN by independent particles, moved to HSE06's gap, without excitons, local fields, phonons or spin–orbit coupling", "program": "dft", "known_error": "In our tests on 54 crystals with direct gaps over 1.2 eV, it missed the refractive index measured below the gap by 3% on average, while Abbe numbers were about a quarter too high, and absorption near the edge was often only half the measured."}, "notes": ["The onsets share the error of HSE06's gap. In our tests on 31 oxides and halides of Zn, Cd, Ga, In, Ge, Sn or Sb, HSE06's gap was nearly always narrower than the measured one, by 0.55 eV on average.", "The remaining notes are on the crystal's structure and ground state.", "The gap of a halide in r²SCAN is typically 25 to 35% too narrow, by our tests."], "structure": {"cell": {"a": 8.746, "b": 10.857, "c": 5.519}, "sites": [["K", "8g", 0.2396, 0.1469, 0.25], ["Ge", "4c", 0, 0.4116, 0.25], ["F", "8f", 0, 0.2874, 0.0194], ["F", "8g", 0.2342, 0.3916, 0.25]], "relaxed_in": "r²SCAN", "starting_structure": "a calculated one from the Alexandria database"}, "values": {"refractive_index_at_long_wavelengths": 1.56, "electronic_permittivity": 2.45, "refractive_index_at_589_nm": 1.62, "refractive_index_at_589_nm_by_polarisation": {"along a": 1.53, "along b": 1.51, "along c": 1.8}, "birefringence_at_long_wavelengths": 0.188, "birefringence_at_589_nm": 0.289, "abbe_number": 11, "onset_of_direct_absorption_at_1_per_μm_eV": 3.52, "onset_above_band_gap_eV": 0.15, "onset_of_direct_absorption_at_10_per_μm_eV": 3.52, "direct_absorption_at_589_nm_per_μm": 0, "efficiency_of_an_ideal_solar_cell_0.5_μm_thick_by_direct_absorption_percent": 1.2}, "ground_state": {"method": "r²SCAN", "program": "dft", "energy_above_hull_meV_per_atom": 82, "magnetic_order": "none"}, "notes_on_the_results": {"notes": ["Every transition is moved up by 0.66 eV, which makes the least direct gap 3.52 eV, as in HSE06. The band gap in HSE06 is 3.37 eV, and without phonons nothing is absorbed between the two.", "The transition across r²SCAN's least direct gap, at Γ, is allowed: its Kane energy 2|p|²/m is 2.93 eV, as a mean over polarisations (0.00 along a, 0.00 along b and 8.8 along c).", "Some polarisation reaches 1 per μm at 3.52 eV, and at 6.12 eV all of them do, a spread of 2.60 eV. By axis, it is first reached at 6.12 eV along a, 4.89 eV along b and 3.52 eV along c.", "Up to 11 eV, the mean ε₂, smoothed by 0.1 eV, has peaks of 3.1 at 3.6 eV, 2.2 at 7.6 eV and 0.98 at 9.1 eV.", "The remaining notes are on the crystal's structure and ground state.", "The crystal's relaxation began in space group P2_1/m with 14 atoms in the primitive cell, and ended within 0.03 Å of the higher symmetry of space group Cmcm."]}, "run_times": {"this_property": ["HSE06 single point with band energies (14 atoms, 36 k-points, bands at 3 k-points): 16 s on 16 vCPUs (Intel Xeon).", "r²SCAN single point with independent-particle optics (14 atoms, 60 k-points, 30-point k-mesh for the optics, 112 bands, k·p interpolation between the k-points): 60 s on 4 vCPUs (Intel Xeon).", "r²SCAN single point with independent-particle optics (14 atoms, 60 k-points, 1 k-point for the optics, 25 empty bands): 20 s on 4 vCPUs (Intel Xeon).", "Together these used 9.6 vCPU-minutes."]}}